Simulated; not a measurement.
{"property": "adsorption energy", "adsorbate": "CF3COOH", "adsorbate_name": "trifluoroacetic acid", "adsorbate_formula": "C2HF3O2", "surface": "bare monoclinic ZrO₂(-111)", "series": ["Adsorption of the carboxylic acids, RCOOH, on bare monoclinic ZrO₂(-111), changing the group R", "Adsorption of CF3COOH on bare oxides, changing the oxide"], "definition": "The energy of the slab with one adsorbate, less those of the relaxed clean slab and the free adsorbate, so that a negative one means binding. It has no zero-point, thermal or spin–orbit term.", "method": "Plane-wave PAW DFT, with a dipole correction and Gaussian smearing of 0.01 eV, extrapolated to none. r²SCAN+rVV10 relaxed the slabs at a cutoff of 570 eV with the Γ point. rev-vdW-DF2, RPBE-D3, HSE06-D3 and ωB97M-V are self-consistent single points on those structures, at 510 eV (570 for ωB97M-V). D3 is the dftd3 library's, with zero damping for RPBE and Becke–Johnson damping for HSE06. The free adsorbate is in a box, at Γ. The DFT code's cutoffs are the middle of a smooth edge, and its single points have its search for lower electronic states. The slab's runs have no spin, and that with the adsorbate was tested for a magnetic state.", "slab": "The slab was cut from the bulk crystal, with 3 trilayers, of which the lowest is held. Its back is bare and relaxed. Its cell has 72 O and 36 Zr, and one adsorbate on one side, which is 0.75 per nm².", "search": "The learned potential PET-MAD with D3 and another learned potential proposed poses from 240 starts and 48 further moves. DFT took a few steps in 12 trials, and went on to relax 6. The search was for the whole molecule, and didn't look for its reactions, whose products may lie much lower. Starts were put in contact, so a barrier may lie between the gas and a structure here.", "known_errors": "Against 25 measured energies of small molecules on bare MgO, TiO₂ and ZnO, r²SCAN+rVV10 passed our check. It missed them by 0.12 eV on average (20% of their mean), always binding too strongly, and changes between like cases by 0.08 eV (23%). The other methods' errors in the energies were 9% in rev-vdW-DF2, 17% in RPBE-D3, 24% in HSE06-D3 and 19% in ωB97M-V. None of those adsorbates had F, so this case counts as unchecked. In 76 adsorptions of molecules on silicon and, less often, its oxide and nitride, mostly weak ones, the mean differences from our values corrected to CCSD(T) were 8% (0.05 eV) for r²SCAN+rVV10, 10% for rev-vdW-DF2, 12% for ωB97M-V, 15% for RPBE-D3 and 17% for HSE06-D3. In 70 random cases, two searches that were at least as thorough as this one differed by over 0.05 eV in five (by up to 1.2 eV, or about 50%), and in a sixth only one of them found a minimum with the molecule whole. So a lower structure is missed in a few per cent or more. In 25 cases, 1.3 to 2 times the area moved the energy by 0.02 eV on average (1%), and 0.19 at most. In 27 cases on nine crystalline faces, a slab half as thick again moved it by 0.01 eV on average (1%) and 0.08 at most, but on rutile TiO₂(110) the thickness moved it by up to 0.3 eV (12%).", "adsorption_energy_eV": {"r²SCAN+rVV10": -2.18, "rev-vdW-DF2": -1.81, "RPBE-D3": -1.39, "HSE06-D3": -2.28, "ωB97M-V": -2.26}, "agreement": "The 5 functionals agree on the sign. They span 0.89 eV, or 41% of r²SCAN+rVV10's value.", "lower_product_from_another_start": {"about": "So in r²SCAN+rVV10 the whole adsorbate is at best metastable. The barrier to this wasn't calculated and may be high, and other products may lie lower.", "binding": "It is split into C2F3O2 (bonded to the surface's Zr) and H (bonded to the surface's O). Within the adsorbate 1 O–H bond opened.", "energy_from_the_same_zero_eV": {"r²SCAN+rVV10": -2.93, "rev-vdW-DF2": -2.57, "RPBE-D3": -2.21, "HSE06-D3": -2.84, "ωB97M-V": -3.06}}, "in_r²SCAN+rVV10": {"geometry": {"about": "A bond here is a distance within 0.4 Å of the sum of two covalent radii, or 0.3 Å with H.", "binding": "2 of its O are each bonded to 1 Zr of the surface; 1 of its C is bonded to 1 O of the surface. It donates 1 hydrogen bond. Within the slab 1 Zr–O bond opened.", "bonds_to_the_surface": {"adsorbate O (which had bonds to 1 C) to surface Zr (which had bonds to 6 O)": {"ang": [2.07], "bond_index_ICOBI": [0.64]}, "adsorbate O (which had bonds to 1 C and 1 H) to surface Zr (which had bonds to 6 O)": {"ang": [2.28], "bond_index_ICOBI": [0.34]}, "adsorbate C (which had bonds to 1 C and 2 O) to surface O (which had bonds to 3 Zr)": {"ang": [1.4], "bond_index_ICOBI": [0.92]}}, "hydrogen_bonds_ang": [{"adsorbate O–H···O": 1.88}], "height_of_its_lowest_O_over_the_outermost_O_ang": 0.71, "its_most_changed_bonds_free_and_adsorbed_ang": {"C–O": [[1.335, 1.473], [1.194, 1.313]], "O–H": [[0.969, 0.988]], "C–F": [[1.326, 1.34], [1.34, 1.337], [1.34, 1.337]]}, "largest_move_in_the_slab_but_for_H_ang": {"O": 0.98}, "shortest_distance_to_its_periodic_images_ang": 9.14}, "parts_of_the_energy_eV": {"straining_the_slab": 1.55, "straining_the_adsorbate": 2.25, "joining_the_two_in_those_shapes": -5.98}, "rVV10's_term_within_the_whole_eV": -0.36, "bader_charges_e": {"net_on_the_adsorbate's_atoms": -0.17, "at_its_closest_bonds_before_and_after": {"adsorbate O (which had bonds to 1 C)": [-1.18, -1.28], "adsorbate O (which had bonds to 1 C and 1 H)": [-1.14, -1.16], "surface Zr (which had bonds to 6 O)": [2.65, 2.66], "adsorbate C (which had bonds to 1 C and 2 O)": [1.75, 1.71]}}, "dipole_of_the_free_adsorbate_debye": 2.21, "shift_of_the_vacuum_level_on_adsorption_eV": 0.45, "other_relaxed_structures": [{"binding": "2 of its O are each bonded to 1 Zr of the surface; 1 of its C is bonded to 1 O of the surface; 1 of its F is bonded to 1 Zr of the surface.", "closest_bonds": ["adsorbate O (which had bonds to 1 C) to surface Zr (which had bonds to 6 O), 2.11 Å", "adsorbate C (which had bonds to 1 C and 2 O) to surface O (which had bonds to 3 Zr), 1.41 Å"], "energy_from_the_same_zero_eV": -2.0}], "structure": {"about": "In Å, from the slab's nearest atom, with z along the outward normal.", "cell_ang": [[11.97, 0.0, 0.0], [-4.981, 11.115, 0.0], [0.0, 0.0, 30.0]], "adsorbate": ["O -1.67 -1.21 0.73", "C -0.22 -1.02 0.92", "O 0.49 -2.10 0.69", "C -0.03 -0.49 2.36", "F -0.38 -1.43 3.26", "F 1.24 -0.15 2.57", "F -0.79 0.59 2.58", "H -2.00 -2.14 0.76"], "nearest_atoms_of_the_slab": ["O 0.00 0.00 0.00", "O -3.21 -3.35 -0.01", "Zr 0.96 -3.08 -1.07", "Zr -1.72 -0.30 -1.36", "O -3.65 -0.91 -1.16", "O -1.01 -2.28 -1.83", "O -0.33 -4.60 -0.49", "O 2.92 -2.32 -1.14", "Zr -2.18 -4.30 -1.45", "O 2.98 0.26 -0.03", "Zr -4.85 -2.58 -0.93", "Zr 1.52 1.26 -0.91", "O -2.81 1.45 -1.17", "O 2.17 -4.73 -0.96", "O -0.39 1.19 -2.16"]}}, "orbital_levels_from_the_vacuum_eV": {"about": "A thin slab's edges differ from a thick crystal's, and may be those of either face. An empty level within 1.2 eV of the vacuum is left out.", "r²SCAN+rVV10": {"clean_slab_over_the_whole_zone": {"highest_filled": -6.85, "lowest_empty": -2.74}, "free_adsorbate": {"highest_filled": -7.88, "lowest_empty": -2.14}, "with_the_adsorbate_on_the_mesh": {"highest_filled": -7.33, "lowest_empty": -3.18, "shares_of_those_on_the_adsorbate": [0.0, 0.0]}}, "HSE06": {"clean_slab_over_the_whole_zone": {"highest_filled": -7.54, "lowest_empty": -2.34}, "free_adsorbate": {"highest_filled": -8.9, "lowest_empty": -1.68}, "with_the_adsorbate_on_the_mesh": {"highest_filled": -8.05, "lowest_empty": -2.81, "shares_of_those_on_the_adsorbate": [0.0, 0.0]}}}, "runs_below": "They are those on the slab with its adsorbate, and any that ran out of memory. The references' had like inputs, and are left out with their warnings. The first steps were stopped after six on purpose, which the DFT code can call a failure.", "run_times": ["relaxations with a learned potential, and not DFT (116 atoms): 46 s on one shared H100.", "search for poses with the learned potential PET-MAD-S 1.6.0 and D3 (116 atoms): 1,215 s on 16 vCPUs (AMD EPYC).", "r²SCAN+rVV10 first steps from several poses in the DFT code, 4 runs (116 atoms): 164 to 757 s each on 8 vCPUs (AMD EPYC, Intel Xeon).", "r²SCAN+rVV10 relaxation, 3 runs (116 atoms): 251 to 705 s each on 8 vCPUs (Intel Xeon).", "r²SCAN+rVV10 single point, 3 runs (116 atoms): 176 to 362 s each on 8 vCPUs (AMD EPYC).", "rev-vdW-DF2 and RPBE single points, 2 runs (116 atoms): 64 to 65 s each on 8 vCPUs (AMD EPYC, Intel Xeon).", "HSE06 single point, 2 runs (116 atoms): 759 to 942 s each on 8 vCPUs (AMD EPYC, Intel Xeon).", "run in the DFT code that needed more memory, 2 runs: 656 to 1,910 s each on 8 vCPUs (AMD EPYC, Intel Xeon).", "ωB97M-V single point, 2 runs (116 atoms): 953 to 2,262 s each on 16 vCPUs (AMD EPYC, Intel Xeon)."]}